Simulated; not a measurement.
{"formula": "DyFe6Ga6", "space_group": "Immm", "property": "electric field gradients and quadrupole couplings", "method": {"name": "r²SCAN", "program": "our DFT code", "known_error": "In our tests on 74 crystals, none a known magnet or with a U, 83 quadrupole couplings lay typically 10% from the measured ones, but small ones can be far off, and in four salts with nearly degenerate d orbitals Fe's Mössbauer splittings were mostly 1.6 to 3 times too large."}, "notes": ["The gradients are for atoms at rest. Vzz is the tensor's principal value of largest size. A coupling is the size of eQVzz/h, for the isotope's tabulated quadrupole moment Q (Stone, IAEA, INDC(NDS)-0833, 2021). A site's number counts its element's sites in the structure's order.", "The gradients are those of the magnetic state, whose order, uneven filling of the orbitals or slight distortion can give a site a gradient or an asymmetry that the structure's symmetry forbids. Where it makes a site's atoms differ, the largest is given. An NQR line leaves out the hyperfine field of that order, which would split it.", "In our tests on five metals of lanthanides with 4f in the core, each relaxed in both codes, our DFT code's and VASP's gradients at atoms other than the lanthanide and Pt differed by up to a quarter, and small ones and their asymmetries by more.", "Any hyperfine field from the 4f moments of Dy is left out.", "The remaining notes are on the crystal's structure and ground state.", "Dy is calculated as trivalent, with its 4f electrons held in the core, so their moment and levels are left out. Its PAW file is pslibrary's, regenerated with an added f projector that was set by agreement with VASP.", "r²SCAN can give a metal moments that are too large, or that the real one lacks, and can choose the wrong order."], "caution": "Some of these results are doubtful; see the notes after them.", "structure": {"cell": {"a": 5.006, "b": 8.55, "c": 8.612}, "sites": [["Dy", "2a", 0, 0, 0], ["Fe", "4h", 0, 0.2579, 0.5], ["Fe", "8k", 0.25, 0.25, 0.25], ["Ga", "4g", 0, 0.3335, 0], ["Ga", "4i", 0, 0, 0.3456], ["Ga", "4j", 0.5, 0, 0.1878]], "relaxed_in": "r²SCAN", "starting_structure": "a calculated one from the Materials Project"}, "values": {"sites": {"Dy": {"Vzz_1e21_V_per_m2": null}, "Fe1": {"Vzz_1e21_V_per_m2": -5.91, "asymmetry": 0.84}, "Fe2": {"Vzz_1e21_V_per_m2": -5.47, "asymmetry": 0.8}, "Ga1": {"Vzz_1e21_V_per_m2": 5.87, "asymmetry": 0.27, "Vzz_axis": "along b (along its bonds to Dy and Ga)", "isotope": "69Ga", "quadrupole_coupling_size_MHz": 24.3, "highest_NQR_line_MHz": 12.3}, "Ga2": {"Vzz_1e21_V_per_m2": -10.8, "asymmetry": 0.8, "Vzz_axis": "along b", "isotope": "69Ga", "quadrupole_coupling_size_MHz": 44.7, "highest_NQR_line_MHz": 24.6}, "Ga3": {"Vzz_1e21_V_per_m2": -11.0, "asymmetry": 0.68, "Vzz_axis": "along b", "isotope": "69Ga", "quadrupole_coupling_size_MHz": 45.4, "highest_NQR_line_MHz": 24.4}}}, "ground_state": {"method": "r²SCAN", "program": "our DFT code", "energy_above_hull_meV_per_atom": 0, "magnetic_order_without_4f_moments": "ferromagnetic"}, "notes_on_the_results": {"notes": ["In 10²¹ V/m², Vzz comes out as −7.41 (asymmetry 0.10) at Dy. That isn't given as a value, since the 4f electrons are frozen as a round shell, which leaves out their own gradient.", "By Löwdin's projections, Ga1's p orbital along the axis of Vzz holds 0.72 electrons, and the two across it 0.84 each on average; Ga2's p orbital along the axis of Vzz holds 1.00 electrons, and the two across it 0.70 each on average; Ga3's p orbital along the axis of Vzz holds 1.01 electrons, and the two across it 0.74 each on average. These counts move charge from anions to cations, so they compare only between sites with like neighbours, and to about 0.03 electron. In our tests such counts followed large changes of a gradient, but not always those of about 10%.", "At Fe1 and Fe2, a coarser mesh of k-points may change the gradient by up to a quarter, or by 0.04 × 10²¹ V/m² where it is small.", "Where the asymmetry is near 1, Vzz's sign and axis say little."]}, "run_times": {"this_property": ["Our DFT code, r²SCAN single point with electric field gradients, 2 runs (13 atoms, spin-polarised): 57 s (500 k-points) and 82 s (1,215 k-points) on 16 vCPUs (AMD EPYC).", "Our DFT code, r²SCAN single point (13 atoms, 576 k-points, spin-polarised): 62 s on 16 vCPUs (AMD EPYC).", "Together these used 54 vCPU-minutes."]}}